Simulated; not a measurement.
{"formula": "Zr3Te4S2", "space_group": "P3m1", "property": "relaxed structure and formation energy", "method": {"name": "r²SCAN+rVV10", "program": "dft", "known_error": "On layered crystals in our tests, it missed measured formation enthalpies by 0.08 eV per atom and volumes by 1.9% on average. Its competing phases and elements may have used any of our builds. Put on one zero, their energies agreed within 0.13 meV per atom in nine of ten, but about one magnetic run in fifty ended in another state."}, "notes": ["The values with spin–orbit coupling rest on a further run, with no atom moved. All the others leave it out.", "The hull is built from a list of measured and predicted phases of these elements, in the same method. Most of those were relaxed by a learned potential and then loosely by DFT, which in a few left the potential's cell as it was.", "In our tests the cohesive energies of 22 transition metals missed by 0.4 eV per atom on average, and a compound carries its elements' errors in proportion.", "The states at the Fermi level are averaged over about 0.1 eV.", "A label such as Zr1 counts that element's sites, in the structure's order.", "The formation energy is relative to ω-Zr (lower in r²SCAN+rVV10 than its usual form), trigonal Te and orthorhombic S₈.", "Our list of phases has no other structure of this formula, so none was compared."], "caution": "Some of these results are doubtful; see the notes after them.", "structure": {"cell": {"a": 3.878, "c": 19.511}, "sites": [["Zr", "1a", 0, 0, 0], ["Zr", "1a", 0, 0, 0.3197], ["Zr", "1a", 0, 0, 0.6762], ["Te", "1b", "1/3", "2/3", 0.2262], ["Te", "1b", "1/3", "2/3", 0.58], ["Te", "1b", "1/3", "2/3", 0.9038], ["Te", "1c", "2/3", "1/3", 0.413], ["S", "1c", "2/3", "1/3", 0.0648], ["S", "1c", "2/3", "1/3", 0.7409]], "relaxed_in": "r²SCAN+rVV10", "before_relaxation": {"source": "a calculated one, made by putting other elements into a structure from the Materials Project or the Crystallography Open Database and relaxing it with the learned potential PET-OMat", "space_group": "P3m1", "cell": {"a": 3.893, "c": 21.565}, "sites": [["Zr", "1a", 0, 0, 0], ["Zr", "1a", 0, 0, 0.3176], ["Zr", "1a", 0, 0, 0.6544], ["Te", "1b", "1/3", "2/3", 0.2321], ["Te", "1b", "1/3", "2/3", 0.5663], ["Te", "1b", "1/3", "2/3", 0.9121], ["Te", "1c", "2/3", "1/3", 0.4028], ["S", "1c", "2/3", "1/3", 0.0584], ["S", "1c", "2/3", "1/3", 0.7126]]}}, "values": {"formation_energy_eV_per_atom": -1.291, "energy_above_hull_meV_per_atom": 13, "cohesive_energy_eV_per_atom": 5.08, "band_gap_eV": 0.0, "states_at_fermi_level_per_eV_per_atom": 0.12, "unenhanced_sommerfeld_coefficient_mJ_per_K2_per_mol_of_atoms": 0.28, "density_g_per_cm3": 5.54, "volume_Å3_per_atom": 28.23, "magnetic_order": "none", "formation_energy_with_spin_orbit_eV_per_atom": -1.288, "band_gap_with_spin_orbit_eV": 0.0, "states_at_fermi_level_with_spin_orbit_per_eV_per_atom": 0.14, "dimensions_of_bonding": 2, "is_polar": true, "nearest_neighbours_Å": {"Zr–S": 2.57, "Zr–Te": 2.89}, "neighbours": {"Zr1 and Zr3": "3 S at 2.57 Å and 3 Te at 2.92 Å [ZrS₃Te₃ octahedron, angles 83 to 98°]", "Zr2": "6 Te at 2.89 Å [ZrTe₆ octahedron, angles 84 to 96°]", "Te1 and Te4": "3 Zr at 2.89 Å", "Te2 and Te3": "3 Zr at 2.92 Å", "S1 and S2": "3 Zr at 2.57 Å"}, "shortest_distances_of_other_pairs_Å": {"Zr–Zr": 3.88}, "lowest_mixture_of_other_formulas": [{"formula": "ZrTe2", "space_group": "P-3m1", "share_of_atoms": 0.667, "formation_energy_eV_per_atom": -1.057, "structure_is_from": "the Materials Project"}, {"formula": "ZrS2", "space_group": "P-3m1", "share_of_atoms": 0.333, "formation_energy_eV_per_atom": -1.796, "structure_is_from": "the Materials Project"}], "energy_above_that_mixture_meV_per_atom": 13}, "notes_on_the_results": {"notes": ["DFT reaches this structure both by itself and after a learned potential has taken the relaxation's first steps. No distortion of lower symmetry was looked for, except any that an order of spins or orbitals brings, so the crystal may be unstable against one.", "The crystal's relaxation moved far from the starting structure.", "Through their 3 Te and 3 S, Zr1 and Zr3 each share edges with 6 Zr. Through its 6 Te, Zr2 shares edges with 6 Zr.", "The strongest bonds, judged by their lengths, form layers, and the shortest contact between those is Te–S at 3.86 Å.", "No lower state came from starting with parallel spins.", "It has no gap, as the valence and conduction bands overlap, by at least 0.58 eV.", "With spin–orbit coupling it has no gap, as the valence and conduction bands overlap by at least 0.55 eV. Without it there is none, as they overlap by at least 0.58 eV. The two overlaps come from different k-points, so a change in them needn't all be the coupling's."]}, "run_times": {"relaxation_and_ground_state": ["r²SCAN+rVV10 single point, 5 runs (9 atoms): from 8 s (36 k-points, spin-polarised) to 24 s (162 k-points, spin-polarised, light settings) on 4 vCPUs (Intel Xeon 6975P-C), summing to 80 s.", "r²SCAN+rVV10 relaxation, 4 runs (9 atoms): from 8 s (98 k-points, 2 steps) to 40 s (200 k-points, 6 steps) on 4 vCPUs, summing to 88 s.", "r²SCAN+rVV10 single point with band energies, 3 runs (9 atoms, 200 k-points): from 10 s (bands at 21 k-points) to 43 s (bands at 115 k-points) on 4 vCPUs, summing to 93 s.", "r²SCAN+rVV10 single point with band energies (9 atoms, 200 k-points, bands at 12 k-points): 7 s on 16 vCPUs (AMD EPYC).", "r²SCAN+rVV10 single point with density of states (9 atoms, 144 k-points, 1,152-point k-mesh for the density of states): 17 s on 16 vCPUs (AMD EPYC).", "r²SCAN+rVV10+SOC single point with density of states (9 atoms, 144 k-points, 1,152-point k-mesh for the density of states): 43 s on 16 vCPUs (AMD EPYC).", "r²SCAN+rVV10+SOC single point with band energies (9 atoms, 144 k-points, bands at 10 k-points): 29 s on 4 vCPUs (AMD EPYC 9R45).", "Together these used 37 vCPU-minutes."]}}